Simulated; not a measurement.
{"formula": "Cd4Al6MoO16", "space_group": "I-43m", "property": "elastic stiffness", "method": {"name": "r²SCAN, from the stresses under strains of about 1% with the atoms relaxed, at 0 K", "program": "dft", "known_error": "In our tests of r²SCAN on semiconductors and insulators without moments, the bulk modulus was typically 6% from the measured one (167 crystals), and the shear modulus 4%, mostly too high (57)."}, "notes": ["The constants are the independent ones, in Voigt's notation.", "The first three moduli are a polycrystal's, as Hill's means of Reuss's and Voigt's bounds, and they give the sound speeds and the Debye temperature. The hydrostatic bulk modulus is a single crystal's, in the limit of zero pressure. The minimum conductivity is Cahill's estimate of what vibrations alone would carry in the same solid fully disordered, at high temperature, and isn't the crystal's.", "An elastically stable crystal can still have unstable vibrations.", "The remaining notes are on the crystal's structure and ground state.", "In a wide-gap oxide of Ti, V, Nb, Ta, Mo or W, the gap in r²SCAN is typically 0 to 15% below the measured edge of absorption, by our tests."], "structure": {"cell": {"a": 9.209}, "sites": [["Cd", "8c", 0.2504, 0.2504, 0.2504], ["Al", "12d", 0.25, 0.5, 0], ["Mo", "2a", 0, 0, 0], ["O", "8c", 0.1105, 0.1105, 0.1105], ["O", "24g", 0.1444, 0.1444, 0.5658]], "relaxed_in": "r²SCAN", "starting_structure": "a calculated one from the Materials Cloud three-dimensional crystals database, as copied in the data set Massive Atomic Diversity"}, "values": {"bulk_modulus_GPa": 92.6, "shear_modulus_GPa": 33.7, "young_modulus_GPa": 90.2, "poisson_ratio": 0.34, "elastically_stable": true, "elastic_constants_GPa": {"C11": 118, "C12": 79.7, "C44": 48.8}, "density_g_per_cm3": 4.1, "hydrostatic_bulk_modulus_GPa": 92.6, "bulk_modulus_bounds_GPa": [92.6, 92.6], "shear_modulus_bounds_GPa": [30.4, 37.0], "universal_anisotropy_index": 1.1, "bulk_over_shear_modulus": 2.74, "young_moduli_along_x_y_z_GPa": [54.4, 54.4, 54.4], "linear_compressibilities_along_x_y_z_per_TPa": [3.6, 3.6, 3.6], "longitudinal_sound_speed_km_per_s": 5.79, "transverse_sound_speed_km_per_s": 2.87, "mean_sound_speed_km_per_s": 3.22, "debye_temperature_K": 394, "minimum_lattice_thermal_conductivity_W_per_m_K": 1.1}, "ground_state": {"method": "r²SCAN", "program": "dft", "energy_above_hull_meV_per_atom": 39, "magnetic_order": "none"}, "run_times": {"this_property": ["r²SCAN relaxation in a fixed cell for the elastic constants, 3 runs (27 atoms, 4×4×4 k-mesh): from 10 s (1 step) to 33 s (5 steps) on 16 vCPUs (AMD EPYC), summing to 75 s."]}}